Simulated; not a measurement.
{"formula": "Rh2CrAl", "space_group": "Fm-3m", "property": "relaxed structure and formation energy", "method": {"name": "r²SCAN", "program": "dft", "known_error": "On magnetic metals in our tests, it missed measured formation enthalpies by 0.08 eV per atom and volumes by 2% on average. Its competing phases and elements may have used any of our builds. Put on one zero, their energies agreed within 0.13 meV per atom in nine of ten, but about one magnetic run in fifty ended in another state."}, "notes": ["A learned potential took the relaxation's first steps, and DFT finished it. No distortion of lower symmetry was looked for, except any that an order of spins or orbitals brings, so the crystal may be unstable against one.", "The hull is built from a list of measured and predicted phases of these elements, in the same method. Most of those were relaxed by a learned potential and then loosely by DFT, which in a few left the potential's cell as it was.", "In our tests the cohesive energies of 22 transition metals missed by 0.4 eV per atom on average, and a compound carries its elements' errors in proportion.", "The states at the Fermi level are averaged over about 0.1 eV.", "Our list of phases has no other structure of this formula, so none was compared.", "r²SCAN puts the magnetic metals Cr, Fe and Co too low in energy beside many of their compounds, so one that has been made can seem unstable, most of all where that element is among its competing phases. In our tests, the formation energies of CoSb, Co₂P, Zr₂Co, HfCo₂, FeGe, FeSi and Cr₃Si lay about 0.1 to 0.2 eV per atom above measured ones, but those of Pt's alloys with Cr or Fe (CrPt₃, FePt, FePt₃ and Fe₃Pt) lay about as far below.", "r²SCAN can give a metal moments that are too large, or that the real one lacks, and can choose the wrong order."], "caution": "Some of these results are doubtful; see the notes after them.", "values": {"formation_energy_eV_per_atom": -0.645, "energy_above_hull_meV_per_atom": 17, "cohesive_energy_eV_per_atom": 5.13, "band_gap_eV": 0.0, "states_at_fermi_level_per_eV_per_atom": 1.03, "unenhanced_sommerfeld_coefficient_mJ_per_K2_per_mol_of_atoms": 2.43, "density_g_per_cm3": 8.72, "volume_Å3_per_atom": 13.55, "magnetic_order": "antiferromagnetic", "kind_of_order_is_decided_in_this_method": true, "net_moment_μB_per_formula_unit": 0.0, "dimensions_of_bonding": 3, "is_polar": false, "nearest_neighbours_Å": {"Rh–Al": 2.6, "Rh–Cr": 2.6}, "neighbours": {"Rh": "4 Cr at 2.60 Å, 4 Al at 2.60 Å and 6 Rh at 3.00 Å", "Cr": "8 Rh at 2.60 Å and 6 Al at 3.00 Å", "Al": "8 Rh at 2.60 Å and 6 Cr at 3.00 Å"}, "lowest_mixture_of_other_formulas": [{"formula": "CrRh6Al5", "space_group": "Immm", "share_of_atoms": 0.6, "formation_energy_eV_per_atom": -1.003, "structure_is_by_analogy": true}, {"formula": "CrRh", "space_group": "P4/mmm", "share_of_atoms": 0.4, "formation_energy_eV_per_atom": -0.15, "structure_is_by_analogy": true}], "energy_above_that_mixture_meV_per_atom": 17}, "structure": {"cell": {"a": 6.008}, "sites": [["Rh", "8c", 0.25, 0.25, 0.25], ["Cr", "4a", 0, 0, 0], ["Al", "4b", 0.5, 0.5, 0.5]], "relaxed_in": "r²SCAN", "before_relaxation": {"source": "a calculated one from the Alexandria database", "space_group": "Fm-3m", "cell": {"a": 6.041}, "sites": [["Rh", "8c", 0.25, 0.25, 0.25], ["Cr", "4a", 0, 0, 0], ["Al", "4b", 0.5, 0.5, 0.5]]}}, "notes_on_the_results": {"notes": ["The formation energy is relative to fcc Rh, antiferromagnetic bcc Cr and fcc Al.", "The relaxed crystal is itself among the listed phases, one built by analogy with a form of Rh₂CrGa.", "In its magnetic order, a distortion strains the crystal by up to 0.2%, which is averaged out in the structure that is given."]}, "run_times": {"relaxation_and_ground_state": ["The learned potential PET-OMat, first guess at the structure, which DFT may not use (4 atoms): 17 s on 4 vCPUs (AMD EPYC).", "r²SCAN single point, 8 runs: from 4 s (4 atoms, 6×6×6 k-mesh, spin-polarised) to 14 s (8 atoms, 864 k-points, spin-polarised) on 4 vCPUs (AMD EPYC), summing to 64 s.", "r²SCAN single point (16 atoms, 256 k-points, spin-polarised, light settings): 11 s on 16 vCPUs (AMD EPYC).", "r²SCAN relaxation (4 atoms, 9×9×9 k-mesh, spin-polarised, 4 steps): 7 s on 4 vCPUs (AMD EPYC).", "r²SCAN relaxation, 2 runs (spin-polarised): 7 s (8 atoms, 392 k-points, 5 steps) and 10 s (4 atoms, 16×16×16 k-mesh, 4 steps) on 16 vCPUs (AMD EPYC).", "r²SCAN single point with band energies (8 atoms, 864 k-points, bands at 213 k-points, spin-polarised): 11 s on 16 vCPUs (AMD EPYC).", "Together these used 16 vCPU-minutes."]}}